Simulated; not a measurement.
{"fragment": "SiHOC(CH3)(CHC(CH3)(O))", "formula": "SiC5H8O2", "face": "Mo(321)", "about": "Part of a network of reactions for the thermal atomic layer deposition of Mo on itself. The slab was cut from the crystal at rev-vdW-DF2's lattice (a = 3.149 Å), and is 8.2 Å thick, with its lowest 45% of atoms held. It has narrow (110) terraces, between close-packed steps. In rev-vdW-DF2's tests of this slab with Cl, CO and an adatom, a finer k-mesh than the energies' moved an energy of adsorption by up to 0.02 eV (0.9%), a wider cell (where the site was the same) by 0.010 eV (0.5%), and more held layers by 0.007 eV (0.4%), where the percentages are of those energies' mean size.", "method": "Plane-wave PAW DFT. rev-vdW-DF2 made the structures and vibrations, from starts that learned potentials proposed, and r²SCAN+rVV10, optB88-vdW and RPBE are single points on those structures. optB88-vdW is close kin to rev-vdW-DF2, so their agreement shows little, and RPBE has no dispersion, so it binds large fragments too weakly. A star marks what is adsorbed. Each fragment is alone in its cell on a clean face, where a film that grows is crowded and rough. Energies are electronic, with no zero-point energy unless they say so. The slab is Mo66, with its lowest 30 atoms held, in a cell of 1.11 nm² by 25 Å, with a dipole correction. Its k-mesh is 2×2 shifted for structures and 3×3 for energies, which are extrapolated from a Gaussian smearing of 0.2 eV. Each energy had a search for lower electronic states. rev-vdW-DF2's also tested for a magnet, and the other methods have spin only where it found one. Free molecules and solids were relaxed in rev-vdW-DF2 too, in cells and meshes of their own, and each method has one cutoff for them and the slab. Atoms count as bonded within 1.22 times the sum of their covalent radii plus 0.1 Å, and hollows of different stacking aren't told apart. Wavenumbers are with the slab held still, so by the reduced mass the stretch of a bond to one of its atoms is too low, by up to about half where that atom is much the lighter.", "search": "The learned potential PET-MAD relaxed 112 starts, which were made by docking it at random sites. It then tried 96 changes to the lowest. Another learned potential relaxed 144 more starts. DFT relaxed 5 of the proposed structures.", "known_errors": ["Against 9 binding energies of H, O and small molecules on Ru, Rh and Ir, derived from measurements, the mean absolute error was 0.33 eV (29% of the mean size) in rev-vdW-DF2, 0.49 (43%) in r²SCAN+rVV10, 0.33 (29%) in optB88-vdW and 0.29 (25%) in RPBE. In rev-vdW-DF2, all of them were too strong. RPBE's error is mostly that of NH₃ and two alkanes, which it binds too weakly or not at all. In rev-vdW-DF2, 7 differences between them of over 0.2 eV (0.61 on average) were 25% off, and 100% had the right sign. So rev-vdW-DF2 missed our pass mark (0.2 eV and 25%, with differences under 50% off and 85% right in sign). Trends between faces are barely tested. No measured case had a halogen, a precursor or a large ligand, or was on Mo or a compound.", "A random 75 early fragments were searched again, about three times as hard and from another seed. In rev-vdW-DF2 that found a state over 0.1 eV lower (3% of a mean formation energy) in 6 of them, by at most 0.8 eV. The larger ones among them had had about 50 to 65 starts on PET-MAD, where later ones have 112."], "first_starts_that_became_something_else_on_PET-MAD": {"acac* + SiH*": 17, "SiOC(CH3)(CHC(CH3)(O))* + H*": 12, "acac* + H* + Si*": 7, "cyclo[C(CH3)(CHC(CH3)(O))OSi]* + H*": 5, "others": 11}, "formation_energy_eV": {"reaction": "5 CH4(g) + 2 H2O(g) + SiH4(g) → SiHOC(CH3)(CHC(CH3)(O))* + 10 H2(g)", "rev-vdW-DF2": 0.66, "r²SCAN+rVV10": 0.78, "optB88-vdW": 0.78, "RPBE": 3.36, "range": "2.70 eV, 194% of their mean size (0.12 eV without RPBE)", "signs": "agree"}, "in_rev-vdW-DF2": {"bonded": "C to 1 Mo (×3); O to 2 Mo; C to 2 Mo; H to 1 Mo (×2); Si to 6 Mo", "bonds_to_the_slab_Å": {"C5–Mo(s)": [2.42], "O6–Mo(s)": [2.12, 2.24], "C7–Mo(s)": [2.41], "C9–Mo(s)": [2.41, 2.43], "C10–Mo(s)": [2.5], "H11–Mo(s)": [2.03], "Si15–Mo(s)": [2.44, 2.48, 2.75, 2.76, 3.09, 3.14], "H16–Mo(s)": [1.87]}, "own_bonds_Å": {"C1–C5": 1.5, "C5–O6": 1.36, "C5–C7": 1.39, "C7–C9": 1.46, "C9–C10": 1.51, "C10–H11": 1.17, "C9–O14": 1.44, "O14–Si15": 1.69, "Si15–H16": 1.7}, "bader_charge_e": -1.32, "bader_charges_e": {"C1": 0.02, "C5": 0.48, "O6": -1.12, "C7": -0.11, "C9": 0.19, "C10": -0.06, "O14": -1.28, "Si15": 0.92}, "work_function_eV": {"clean": 4.45, "with_it": 3.78}, "d_band_centre_of_the_bonded_atoms_when_clean_eV": -0.19, "largest_move_of_a_slab_atom_Å": 0.23, "wavenumbers_cm-1": "62 104 119 128 154 172 207 223 247 276 292 303 310 330 351 411 438 465 527 618 736 811 827 883 925 985 1001 1024 1043 1050 1178 1192 1294 1308 1351 1370 1408 1412 1440 1496 1538 2236 2913 2955 2964 3026 3036 3075", "poses_and_their_eV_above_it_on_the_structures_mesh": [["C to 1 Mo (×3); O to 2 Mo; C to 2 Mo; H to 1 Mo (×2); Si to 6 Mo", 0.0], ["C to 2 Mo; O to 2 Mo; C to 3 Mo; H to 1 Mo (×2); C to 1 Mo; Si to 6 Mo", 0.09], ["C to 1 Mo (×2); O to 3 Mo; C to 2 Mo; Si to 6 Mo; H to 1 Mo", 0.19], ["C to 1 Mo (×2); O to 3 Mo; C to 2 Mo; Si to 6 Mo; H to 1 Mo", 0.45]], "structure_Å": "C1 0.00 0.00 2.95; H2 0.32 -0.77 2.24; H3 0.65 -0.07 3.84; H4 -1.04 -0.20 3.25; C5 0.14 1.37 2.36; O6 1.29 1.70 1.72; C7 -0.82 2.37 2.53; H8 -1.78 2.05 2.93; C9 -0.72 3.77 2.12; C10 -1.85 4.65 2.61; H11 -2.30 5.40 1.84; H12 -2.70 4.09 3.03; H13 -1.45 5.36 3.36; O14 0.54 4.45 2.24; Si15 1.06 4.80 0.67; H16 2.55 5.48 1.16; Mo(s) -0.20 2.41 0.21; Mo(s) 1.94 0.54 0.07; Mo(s) -2.00 4.34 0.14; Mo(s) -0.12 5.11 -1.48; Mo(s) 1.93 3.24 -1.44; Mo(s) 0.87 7.56 -0.72; Mo(s) 2.91 5.67 -0.67"}, "run_times": ["a search for a fragment's poses with the learned potential PET-MAD (82 atoms): 703 s on 16 vCPUs (AMD EPYC).", "relaxations with a learned potential, and not DFT (82 atoms): 20 s on one shared H100.", "rev-vdW-DF2 relaxation of a slab, 6 runs (66 to 82 atoms): 29 to 364 s each on 16 vCPUs (AMD EPYC, Intel Xeon).", "rev-vdW-DF2 single point on a slab, with a search for lower electronic states, 4 runs (66 to 82 atoms): 16 to 486 s each on 16 vCPUs (AMD EPYC, Intel Xeon).", "r²SCAN+rVV10 single point on a slab, with a search for lower electronic states, 2 runs (66 to 82 atoms): 117 to 193 s each on 16 vCPUs (AMD EPYC).", "optB88-vdW single point on a slab, with a search for lower electronic states, 2 runs (66 to 82 atoms): 36 to 65 s each on 16 vCPUs (AMD EPYC).", "RPBE single point on a slab, with a search for lower electronic states, 2 runs (66 to 82 atoms): 34 to 44 s each on 16 vCPUs (AMD EPYC).", "rev-vdW-DF2 force constants of an adsorbate by finite differences in the DFT code, 3 runs (82 atoms): 487 to 597 s each on 16 vCPUs (AMD EPYC)."]}